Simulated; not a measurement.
{"material": "amorphous Zn₄₆In₃₅Sn₁₉ oxide", "nominal_atomic_percent": {"In": 14.8, "O": 57.72, "Sn": 8.03, "Zn": 19.45}, "how_its_cells_were_made": "The learned potential PET-MAD-S 1.6 cooled 6 melts of about 99 atoms (starting temperature 2700 to 3800 K) at 60 to 83 K/ps, with its pressure corrected to DFT's, to 45% of their starting temperature, and then to 300 K in a few ps. VASP, in r²SCAN+rVV10 without spin, then relaxed each glass's atoms and volume at 0 K. Springs kept the hot anions from pairing. So fast a quench leaves more disorder than a real glass has, and the composition may really crystallise or unmix.", "cell": "Number 4 of 6. One cell's values scatter about the glass's.", "atoms_in_the_cell": {"In": 14, "O": 56, "Sn": 8, "Zn": 19}, "structure": {"method": "A learned potential's quench, last relaxed in r²SCAN+rVV10 by our DFT code.", "cubic_cell_side_angstrom": 10.737, "positions_angstrom": {"In": [[6.19, 6.95, 9.22], [9.43, 8.94, 8.15], [6.39, 1.52, 5.67], [0.13, 6.6, 0.87], [0.89, 1.81, 8.02], [8.21, 8.5, 0.54], [10.42, 10.59, 2.59], [6.96, 0.27, 8.41], [10.51, 8.08, 4.76], [0.59, 9.63, 10.43], [2.34, 1.57, 1.11], [2.07, 10.67, 4.86], [0.56, 3.83, 10.26], [7.14, 8.78, 4.38]], "O": [[4.77, 5.0, 2.65], [1.14, 9.09, 3.54], [6.67, 4.94, 5.55], [0.15, 10.47, 8.6], [4.9, 2.83, 5.0], [6.5, 7.14, 3.2], [0.62, 2.77, 1.37], [1.37, 10.53, 1.31], [8.34, 10.34, 6.94], [4.19, 8.61, 3.26], [9.32, 4.73, 6.41], [0.32, 0.99, 4.25], [1.69, 6.35, 2.36], [9.66, 7.21, 7.11], [10.11, 2.06, 6.64], [3.21, 1.14, 3.42], [3.09, 9.06, 6.08], [2.39, 0.83, 6.92], [0.26, 9.63, 6.13], [4.38, 3.2, 7.64], [4.61, 8.12, 8.64], [4.0, 0.11, 1.07], [4.97, 0.37, 9.44], [10.27, 4.32, 3.75], [7.19, 5.56, 8.16], [9.4, 7.54, 2.04], [6.25, 10.69, 4.08], [8.26, 1.81, 4.75], [7.22, 2.39, 7.5], [6.67, 6.9, 0.49], [10.32, 4.76, 8.74], [7.56, 8.9, 9.22], [3.49, 3.3, 1.2], [4.41, 5.49, 9.59], [5.87, 2.01, 2.15], [8.69, 7.11, 4.69], [2.63, 3.79, 4.12], [6.54, 7.91, 6.21], [9.03, 9.8, 4.1], [7.79, 4.43, 2.5], [0.99, 6.41, 5.33], [7.35, 1.3, 10.2], [9.5, 10.17, 0.72], [1.62, 3.91, 7.0], [2.28, 8.98, 9.37], [2.21, 2.44, 9.64], [10.03, 2.27, 9.44], [10.19, 7.91, 10.06], [9.81, 4.85, 0.67], [6.53, 9.68, 1.29], [8.97, 1.62, 2.01], [1.83, 5.64, 10.54], [5.45, 0.11, 6.88], [3.63, 7.76, 0.61], [1.92, 6.76, 7.8], [3.99, 5.77, 5.73]], "Sn": [[0.34, 5.61, 7.16], [9.62, 0.41, 5.61], [9.58, 3.52, 2.11], [7.93, 6.26, 6.38], [3.02, 6.98, 9.47], [3.35, 3.89, 5.99], [4.25, 3.0, 3.07], [5.83, 0.72, 0.57]], "Zn": [[4.51, 10.46, 3.1], [8.38, 6.19, 3.03], [9.48, 3.31, 5.17], [7.44, 1.17, 3.04], [1.27, 5.12, 3.83], [6.38, 5.34, 1.61], [4.95, 8.91, 6.8], [3.13, 5.32, 1.41], [4.07, 1.16, 7.84], [3.59, 3.79, 9.41], [6.18, 4.07, 7.29], [9.19, 1.22, 0.02], [3.93, 9.56, 10.26], [2.53, 8.13, 2.51], [2.74, 7.18, 5.98], [8.98, 3.31, 8.02], [5.35, 8.02, 1.76], [1.78, 9.6, 7.54], [5.44, 5.92, 4.39]]}}, "density": {"method": "The volume that VASP's r²SCAN+rVV10 gave after the learned potential's quench.", "known_error": "It was 4% from the measured density (root mean square) in 45 oxide glasses and dense films.", "g_per_cm3": 6.3}, "thermal_conductivity": {"method": "Calculated by the harmonic theory of Allen and Feldman, in r²SCAN+rVV10 without spin, by our plane-wave PAW DFT code. That relaxed the cell's atoms again at its volume, to 0.003 eV/Å, and found its force constants by perturbation theory, at 500 eV and Γ. They were interpolated to 4×4×4 wavevectors, with the long-ranged forces of the Born charges. A mode's diffusivity sums its couplings to the others by the heat flux, and we gave that sum's delta function a Gaussian's standard deviation of 1 meV, which is four spacings of the lower half of the modes. The modes have Bose–Einstein statistics, and the structure is frozen at every temperature. Anharmonicity, the long free paths of sound waves, any electrons' heat and a film's interfaces are left out.", "known_error": "It usually reads low, and it failed its check on films. For about 55 bulk oxide glasses at room temperature, it gave a median 0.8 of the measured value, and 0.65 to 1.1 for eight in ten. About a quarter of those were measured as diffusivities, which we multiplied by our own heat capacities. For 19 oxide and nitride films the median was 0.8 too, but that range was 0.5 to 1.6, and it predicted the changes between one laboratory's films no better than assuming none. In–Zn and In–Ga–Zn oxides read 0.45 to 0.75, and no oxide of Hf or Zr could be checked. Other temperatures are nearly unchecked, and the cold values can be much lower still, as Si₃N₄'s was at 100 K.", "at_300_k_w_per_m_k": 0.779, "along_x_y_and_z_at_300_k_w_per_m_k": [0.82, 0.739, 0.779], "by_temperature_w_per_m_k": {"100 K": 0.448, "150 K": 0.583, "200 K": 0.675, "250 K": 0.737, "300 K": 0.779, "400 K": 0.83, "500 K": 0.858, "600 K": 0.873}}, "dielectric_response": {"method": "Perturbation theory in r²SCAN+rVV10 by our DFT code, on a shifted 2×2×2 mesh, with the ions' part from the harmonic modes at Γ. One soft mode can dominate that part in a cell.", "known_error": "These weren't themselves checked against measurements. In 356 oxide cells both constants were a median 2% above those of a method in VASP, whose static constant erred by about 25% against measured oxides. That one was 1.6 to 1.8 times too high for five of nine films with much La or Zr, and only 0.4 to 0.6 of the four highest measured constants, those of Nb₂O₅, SrTa₂O₆, LaLuO₃ and a bismuth borate.", "electronic_dielectric_constant": 4.39, "static_dielectric_constant": 14.9, "mean_born_charges_e": {"In": 3.22, "O": -2.09, "Sn": 3.89, "Zn": 2.16}}, "run_times": ["r²SCAN+rVV10 relaxation, perturbation theory with a field and Allen–Feldman sums in our DFT code (97 atoms): 621 s on 16 vCPUs (AMD EPYC)."]}